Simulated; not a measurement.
{"formula": "Y5Re2O12", "space_group": "C2/m", "property": "orbital make-up of the electronic states", "method": {"name": "r²SCAN, with Löwdin's projections of the states", "program": "our DFT code", "known_error": "In our tests on 61 crystals, our DFT code and VASP agreed within 0.05 eV on a centre and 1 point on a share nine times in ten, but another choice of orbitals often changes a share by 10 to 60% of itself, and typically moves a centre by 0.1 eV, or by 0.3 for an early metal's d and 0.7 for a metal's p."}, "notes": ["Our DFT code projects the states on free atoms' orbitals, made orthogonal by Löwdin's method, and our own script averages over energy, so counts and shares are approximate.", "A shell's centre is the mean energy of the middle 80% of its filled states, over all its element's atoms, and its marks are the means around their 10% and 90% points. Its count includes its share of the bonds, so a formally empty shell has one too.", "What a shell has below the lowest energy that is counted, as in the 2s bands of N, O and F, is left out, so its count can be short.", "Energies are from the valence-band top, and states are counted down to −12 eV. A shell may have gaps between its marks, so its centre is a mean and needn't be a level. Weight in a distant band can pull a mark far out, and the centre too.", "The shares of the highest filled and the lowest empty state are means over any states that are degenerate with them. Those within 0.3 eV can differ, since a flatter band nearby can outweigh that state.", "The rest of the states lies in shells that aren't named, such as most elements' outer s, or in no orbital, as between the atoms. Most metals' empty p shells aren't projected on, so their neighbours' counts and shares take in part of that weight.", "The d shell of Y is wide enough to take in part of the neighbours' states, so its weight in the filled states can be too high.", "These states are calculated without spin–orbit coupling, which would split Re 5d, and could mix or swap the make-up of the band edges.", "The remaining notes are on the crystal's structure and ground state.", "r²SCAN can choose the wrong magnetic order, or give one to a crystal that really has none."], "caution": "The crystal's structure or ground state is in some doubt; see the notes after the results.", "values": {"filled_shells": {"Y 4d": {"electrons_per_atom": 1.2, "centre_eV": -4.51, "lower_mark_eV": -6.8, "upper_mark_eV": -3.0}, "Re 5d": {"electrons_per_atom": 4.5, "centre_eV": -5.13, "lower_mark_eV": -8.0, "upper_mark_eV": -0.4}, "O 2p": {"electrons_per_atom": 4.9, "centre_eV": -4.41, "lower_mark_eV": -7.1, "upper_mark_eV": -2.7}}, "shares_within_0.3_eV_of_the_valence_band_top_percent": {"Re 5d": 62, "O 2p": 33, "Y 4d": 3, "the rest": 2}, "shares_within_0.3_eV_of_the_conduction_band_bottom_percent": {"Re 5d": 60, "O 2p": 32, "Y 4d": 6, "the rest": 3}, "shares_of_the_highest_filled_state_percent": {"Re 5d": 64, "O 2p": 33, "Y 4d": 2, "the rest": 2}, "shares_of_the_lowest_empty_state_percent": {"Re 5d": 58, "O 2p": 29, "Y 4d": 11, "the rest": 1}, "other_spins_edge_below_the_valence_band_top_eV": 0.3, "other_spins_edge_above_the_conduction_band_bottom_eV": 0.2, "top_and_bottom_have_opposite_spins": false}, "structure": {"cell": {"a": 12.398, "b": 5.617, "c": 7.503, "beta": 107.91}, "sites": [["Y", "2a", 0, 0, 0], ["Y", "4i", 0.304, 0, 0.1416], ["Y", "4i", 0.3144, 0, 0.6745], ["Re", "4h", 0, 0.2129, 0.5], ["O", "4i", 0.0007, 0, 0.2943], ["O", "4i", 0.4989, 0, 0.324], ["O", "8j", 0.1541, 0.2518, 0.0742], ["O", "8j", 0.164, 0.2521, 0.5831]], "relaxed_in": "r²SCAN", "starting_structure": "a calculated one from the Materials Project"}, "ground_state": {"method": "r²SCAN", "program": "our DFT code", "energy_above_hull_meV_per_atom": 0, "magnetic_order": "ferromagnetic", "kind_of_order_is_decided_in_this_method": false}, "notes_on_the_results": {"notes": ["The remaining notes are on the crystal's structure and ground state.", "The magnetic order is undecided, since the lowest states are too close to rank with confidence.", "In r²SCAN, a gap as narrow as this crystal's is often half the real one, or less."]}, "run_times": {"this_property": ["Our DFT code, r²SCAN single point with density of states (19 atoms, 144 k-points, 968-point k-mesh for the density of states, spin-polarised): 2.3 min on 16 vCPUs (Intel Xeon)."]}}